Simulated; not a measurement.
{"material": "amorphous Al₀.₈Hf₀.₂O₁.₁₆N₀.₂₉ on GaN", "family": "amorphous insulators on GaN and silicon carbide", "design": {"channel": "GaN", "host": "Al", "guest": "Hf", "share": 0.2, "nitrogen": 0.2}, "what": "one periodic stack of amorphous Al₀.₈Hf₀.₂O₁.₁₆N₀.₂₉ and GaN(0001), with two interfaces", "formula": "Al40Ga120Hf10H18N136O65", "method": "Quenched from the melt with the learned potential PET-MAD, and partly relaxed in r²SCAN with the channel's inner planes held. The barriers use this stack's line-up, HSE06 edges for the channel, and dielectric-dependent PBE0 edges for the vibrating glass. The channel is two mirrored halves, whose backs are capped with hydrogen and face each other across a gap.", "check_against_measurements": {"summary": "Barriers for holes were compared with 18 photoemission values from three groups, mostly of simple oxides on GaN. A change of insulator within one group's values was 0.63 eV off, against 1.03 eV for predicting no change, but among the metal oxides alone it was hardly better than predicting no change. Barriers for electrons failed the same check (1.6 eV off, no better than no change), and oxynitrides, the interface's own dipole and the other properties are unchecked.", "properties": {"barrier for holes": {"bar": "missed, with an error in a change of 0.63 eV, where 0.5 was allowed and predicting no change gives 1.03", "least_change_taken_as_resolved": "0.65 eV"}}, "failed": {"barrier for electrons": "an error in a change of 1.63 eV, against a bar of 0.50 and 1.60 for predicting no change"}}, "known_limit": "Against 12 measured cases on GaN and SiC, ten of this method's conduction edges were within about 0.8 eV, as often high as low. MgO's was about 3 eV too low, and that of an oxide of Al and Ti 1.5 eV too high. So a change in the barrier for electrons between insulators was no better than predicting none.", "caveats": ["By our own rule, a cell is partly crystallised if its cations' strongest Bragg peak is over half a perfect crystal's. Glassy ones have 0.15 to 0.4 of it, and some lie between.", "The hybrid's gaps of these glasses can miss those of real films by about 2 eV either way. Silica's is 9.9 eV against a measured 8.9 (Afanas'ev and Stesmans, 2000), and MgO's barriers on GaN are 2.3 eV for holes and 0.1 for electrons, against a measured 1.2 and 2.8 (Supardan and colleagues, 2019)."], "against_photoemission": "This very pair wasn't compared. In the check's Al₂O₃ on GaN, the insulator's conduction edge over the channel's valence edge is 0.13 eV above the median of 3 series of measurements (whose values span 0.8 eV), and the barrier for holes is within 0.1 eV of the median of 2 series of measurements (whose values span 0.8 eV). Nitrogen moves the valence edge, and this design may miss by another amount.", "quench_ps": 13.8, "partly_crystallised": false, "strongest_bragg_peak_of_the_cations": 0.189, "barriers_ev": {"electrons": 2.016, "holes": 0.647}, "r2scan_gap_at_one_k_point_ev": 1.35, "largest_force_left_ev_angstrom": 0.065, "structure_from_learned_potential": {"lattice_angstrom": [[9.567, 5.524, 0.0], [-9.567, 5.524, 0.0], [0.0, 0.0, 45.938]], "sites_fractional": [["Ga", 0.0023, 0.503, 0.6112], ["Ga", 0.1716, 0.8404, 0.6139], ["Ga", 0.0031, 0.0072, 0.6107], ["Ga", 0.167, 0.3362, 0.6111], ["Ga", 0.3362, 0.6697, 0.6092], ["Ga", 0.333, 0.1695, 0.6077], ["Ga", 0.5004, 0.5023, 0.6077], ["Ga", 0.6739, 0.8414, 0.6124], ["Ga", 0.5055, 0.0042, 0.6111], ["Ga", 0.6681, 0.3375, 0.6131], ["Ga", 0.8367, 0.668, 0.6114], ["Ga", 0.8278, 0.1693, 0.6065], ["N", 0.1696, 0.6726, 0.5971], ["N", 0.3354, 0.0012, 0.5969], ["N", 0.1668, 0.1707, 0.596], ["N", 0.3326, 0.5018, 0.5962], ["N", 0.5063, 0.8371, 0.5972], ["N", 0.5009, 0.3364, 0.5957], ["N", 0.672, 0.6734, 0.5979], ["N", 0.8365, 0.0035, 0.5962], ["N", 0.6619, 0.1719, 0.5953], ["N", 0.8335, 0.502, 0.597], ["N", 0.0025, 0.8374, 0.5988], ["N", 0.0015, 0.3359, 0.5962], ["Ga", 0.1666, 0.6676, 0.5547], ["Ga", 0.3334, 0.9989, 0.5545], ["Ga", 0.1663, 0.1672, 0.5538], ["Ga", 0.3325, 0.4998, 0.5537], ["Ga", 0.5014, 0.8343, 0.5545], ["Ga", 0.501, 0.3333, 0.5538], ["Ga", 0.6684, 0.6686, 0.5545], ["Ga", 0.8337, 0.9997, 0.5539], ["Ga", 0.6648, 0.1677, 0.5536], ["Ga", 0.8328, 0.4995, 0.5547], ["Ga", 0.0009, 0.8336, 0.5551], ["Ga", 0.0009, 0.3345, 0.554], ["N", 0.0, 0.5, 0.5403], ["N", 0.1667, 0.8333, 0.5403], ["N", 0.0, 0.0, 0.5403], ["N", 0.1667, 0.3333, 0.5403], ["N", 0.3333, 0.6667, 0.5403], ["N", 0.3333, 0.1667, 0.5403], ["N", 0.5, 0.5, 0.5403], ["N", 0.6667, 0.8333, 0.5403], ["N", 0.5, 0.0, 0.5403], ["N", 0.6667, 0.3333, 0.5403], ["N", 0.8333, 0.6667, 0.5403], ["N", 0.8333, 0.1667, 0.5403], ["Ga", 0.0, 0.5, 0.4977], ["Ga", 0.1667, 0.8333, 0.4977], ["Ga", 0.0, 0.0, 0.4977], ["Ga", 0.1667, 0.3333, 0.4977], ["Ga", 0.3333, 0.6667, 0.4977], ["Ga", 0.3333, 0.1667, 0.4977], ["Ga", 0.5, 0.5, 0.4977], ["Ga", 0.6667, 0.8333, 0.4977], ["Ga", 0.5, 0.0, 0.4977], ["Ga", 0.6667, 0.3333, 0.4977], ["Ga", 0.8333, 0.6667, 0.4977], ["Ga", 0.8333, 0.1667, 0.4977], ["N", 0.1667, 0.6667, 0.4838], ["N", 0.3333, 1.0, 0.4838], ["N", 0.1667, 0.1667, 0.4838], ["N", 0.3333, 0.5, 0.4838], ["N", 0.5, 0.8333, 0.4838], ["N", 0.5, 0.3333, 0.4838], ["N", 0.6667, 0.6667, 0.4838], ["N", 0.8333, 1.0, 0.4838], ["N", 0.6667, 0.1667, 0.4838], ["N", 0.8333, 0.5, 0.4838], ["N", 0.0, 0.8333, 0.4838], ["N", 1.0, 0.3333, 0.4838], ["Ga", 0.1667, 0.6667, 0.4412], ["Ga", 0.3333, 1.0, 0.4412], ["Ga", 0.1667, 0.1667, 0.4412], ["Ga", 0.3333, 0.5, 0.4412], ["Ga", 0.5, 0.8333, 0.4412], ["Ga", 0.5, 0.3333, 0.4412], ["Ga", 0.6667, 0.6667, 0.4412], ["Ga", 0.8333, 1.0, 0.4412], ["Ga", 0.6667, 0.1667, 0.4412], ["Ga", 0.8333, 0.5, 0.4412], ["Ga", 0.0, 0.8333, 0.4412], ["Ga", 1.0, 0.3333, 0.4412], ["N", 0.0, 0.5, 0.4272], ["N", 0.1667, 0.8333, 0.4272], ["N", 0.0, 0.0, 0.4272], ["N", 0.1667, 0.3333, 0.4272], ["N", 0.3333, 0.6667, 0.4272], ["N", 0.3333, 0.1667, 0.4272], ["N", 0.5, 0.5, 0.4272], ["N", 0.6667, 0.8333, 0.4272], ["N", 0.5, 0.0, 0.4272], ["N", 0.6667, 0.3333, 0.4272], ["N", 0.8333, 0.6667, 0.4272], ["N", 0.8333, 0.1667, 0.4272], ["Ga", 0.0, 0.5, 0.3846], ["Ga", 0.1667, 0.8333, 0.3846], ["Ga", 0.0, 0.0, 0.3846], ["Ga", 0.1667, 0.3333, 0.3846], ["Ga", 0.3333, 0.6667, 0.3846], ["Ga", 0.3333, 0.1667, 0.3846], ["Ga", 0.5, 0.5, 0.3846], ["Ga", 0.6667, 0.8333, 0.3846], ["Ga", 0.5, 0.0, 0.3846], ["Ga", 0.6667, 0.3333, 0.3846], ["Ga", 0.8333, 0.6667, 0.3846], ["Ga", 0.8333, 0.1667, 0.3846], ["N", 0.1667, 0.6667, 0.3707], ["N", 0.3333, 1.0, 0.3707], ["N", 0.1667, 0.1667, 0.3707], ["N", 0.3333, 0.5, 0.3707], ["N", 0.5, 0.8333, 0.3707], ["N", 0.5, 0.3333, 0.3707], ["N", 0.6667, 0.6667, 0.3707], ["N", 0.8333, 1.0, 0.3707], ["N", 0.6667, 0.1667, 0.3707], ["N", 0.8333, 0.5, 0.3707], ["N", 0.0, 0.8333, 0.3707], ["N", 1.0, 0.3333, 0.3707], ["H", 0.3333, 1.0, 0.3485], ["H", 0.1667, 0.1667, 0.3485], ["H", 0.3333, 0.5, 0.3485], ["H", 0.5, 0.8333, 0.3485], ["H", 0.6667, 0.6667, 0.3485], ["H", 0.6667, 0.1667, 0.3485], ["H", 0.8333, 0.5, 0.3485], ["H", 0.0, 0.8333, 0.3485], ["H", 1.0, 0.3333, 0.3485], ["Ga", 0.0072, 0.5021, 0.0006], ["Ga", 0.1729, 0.8364, 0.0015], ["Ga", 0.9997, 0.9971, 0.9999], ["Ga", 0.1682, 0.3298, 0.0014], ["Ga", 0.3402, 0.6719, 0.9996], ["Ga", 0.3343, 0.164, 0.0013], ["Ga", 0.5049, 0.5026, 0.0066], ["Ga", 0.6692, 0.8359, 0.9988], ["Ga", 0.5098, 0.0048, 0.9988], ["Ga", 0.6739, 0.3359, 0.9998], ["Ga", 0.8371, 0.6622, 0.9947], ["Ga", 0.8383, 0.1728, 0.0008], ["N", 0.1715, 0.6687, 0.0147], ["N", 0.3409, 0.0025, 0.0146], ["N", 0.1678, 0.1636, 0.0145], ["N", 0.3354, 0.4998, 0.0134], ["N", 0.5059, 0.8366, 0.0141], ["N", 0.5022, 0.3334, 0.0135], ["N", 0.6726, 0.6697, 0.0131], ["N", 0.8359, 0.0025, 0.0133], ["N", 0.6713, 0.1699, 0.0149], ["N", 0.8402, 0.5031, 0.0134], ["N", 0.0007, 0.8307, 0.0128], ["N", 0.0066, 0.3364, 0.015], ["Ga", 0.1671, 0.6668, 0.0567], ["Ga", 0.3348, 0.9998, 0.0568], ["Ga", 0.1663, 0.1656, 0.0568], ["Ga", 0.3322, 0.5004, 0.0571], ["Ga", 0.5012, 0.8344, 0.0562], ["Ga", 0.5005, 0.3318, 0.0572], ["Ga", 0.6701, 0.6695, 0.0565], ["Ga", 0.8337, 0.0005, 0.0561], ["Ga", 0.6669, 0.1666, 0.0567], ["Ga", 0.8348, 0.5013, 0.0559], ["Ga", 0.9996, 0.8323, 0.0557], ["Ga", 0.0002, 0.3338, 0.057], ["N", 0.0, 0.5, 0.0705], ["N", 0.1667, 0.8333, 0.0705], ["N", 0.0, 0.0, 0.0705], ["N", 0.1667, 0.3333, 0.0705], ["N", 0.3333, 0.6667, 0.0705], ["N", 0.3333, 0.1667, 0.0705], ["N", 0.5, 0.5, 0.0705], ["N", 0.6667, 0.8333, 0.0705], ["N", 0.5, 0.0, 0.0705], ["N", 0.6667, 0.3333, 0.0705], ["N", 0.8333, 0.6667, 0.0705], ["N", 0.8333, 0.1667, 0.0705], ["Ga", 0.0, 0.5, 0.1131], ["Ga", 0.1667, 0.8333, 0.1131], ["Ga", 0.0, 0.0, 0.1131], ["Ga", 0.1667, 0.3333, 0.1131], ["Ga", 0.3333, 0.6667, 0.1131], ["Ga", 0.3333, 0.1667, 0.1131], ["Ga", 0.5, 0.5, 0.1131], ["Ga", 0.6667, 0.8333, 0.1131], ["Ga", 0.5, 0.0, 0.1131], ["Ga", 0.6667, 0.3333, 0.1131], ["Ga", 0.8333, 0.6667, 0.1131], ["Ga", 0.8333, 0.1667, 0.1131], ["N", 0.1667, 0.6667, 0.127], ["N", 0.3333, 1.0, 0.127], ["N", 0.1667, 0.1667, 0.127], ["N", 0.3333, 0.5, 0.127], ["N", 0.5, 0.8333, 0.127], ["N", 0.5, 0.3333, 0.127], ["N", 0.6667, 0.6667, 0.127], ["N", 0.8333, 1.0, 0.127], ["N", 0.6667, 0.1667, 0.127], ["N", 0.8333, 0.5, 0.127], ["N", 0.0, 0.8333, 0.127], ["N", 1.0, 0.3333, 0.127], ["Ga", 0.1667, 0.6667, 0.1696], ["Ga", 0.3333, 1.0, 0.1696], ["Ga", 0.1667, 0.1667, 0.1696], ["Ga", 0.3333, 0.5, 0.1696], ["Ga", 0.5, 0.8333, 0.1696], ["Ga", 0.5, 0.3333, 0.1696], ["Ga", 0.6667, 0.6667, 0.1696], ["Ga", 0.8333, 1.0, 0.1696], ["Ga", 0.6667, 0.1667, 0.1696], ["Ga", 0.8333, 0.5, 0.1696], ["Ga", 0.0, 0.8333, 0.1696], ["Ga", 1.0, 0.3333, 0.1696], ["N", 0.0, 0.5, 0.1835], ["N", 0.1667, 0.8333, 0.1835], ["N", 0.0, 0.0, 0.1835], ["N", 0.1667, 0.3333, 0.1835], ["N", 0.3333, 0.6667, 0.1835], ["N", 0.3333, 0.1667, 0.1835], ["N", 0.5, 0.5, 0.1835], ["N", 0.6667, 0.8333, 0.1835], ["N", 0.5, 0.0, 0.1835], ["N", 0.6667, 0.3333, 0.1835], ["N", 0.8333, 0.6667, 0.1835], ["N", 0.8333, 0.1667, 0.1835], ["Ga", 0.0, 0.5, 0.2261], ["Ga", 0.1667, 0.8333, 0.2261], ["Ga", 0.0, 0.0, 0.2261], ["Ga", 0.1667, 0.3333, 0.2261], ["Ga", 0.3333, 0.6667, 0.2261], ["Ga", 0.3333, 0.1667, 0.2261], ["Ga", 0.5, 0.5, 0.2261], ["Ga", 0.6667, 0.8333, 0.2261], ["Ga", 0.5, 0.0, 0.2261], ["Ga", 0.6667, 0.3333, 0.2261], ["Ga", 0.8333, 0.6667, 0.2261], ["Ga", 0.8333, 0.1667, 0.2261], ["N", 0.1667, 0.6667, 0.2401], ["N", 0.3333, 1.0, 0.2401], ["N", 0.1667, 0.1667, 0.2401], ["N", 0.3333, 0.5, 0.2401], ["N", 0.5, 0.8333, 0.2401], ["N", 0.5, 0.3333, 0.2401], ["N", 0.6667, 0.6667, 0.2401], ["N", 0.8333, 1.0, 0.2401], ["N", 0.6667, 0.1667, 0.2401], ["N", 0.8333, 0.5, 0.2401], ["N", 0.0, 0.8333, 0.2401], ["N", 1.0, 0.3333, 0.2401], ["H", 0.3333, 1.0, 0.2623], ["H", 0.1667, 0.1667, 0.2623], ["H", 0.3333, 0.5, 0.2623], ["H", 0.5, 0.8333, 0.2623], ["H", 0.6667, 0.6667, 0.2623], ["H", 0.6667, 0.1667, 0.2623], ["H", 0.8333, 0.5, 0.2623], ["H", 0.0, 0.8333, 0.2623], ["H", 1.0, 0.3333, 0.2623], ["O", 0.493, 0.0889, 0.8361], ["Al", 0.2422, 0.952, 0.69], ["Al", 0.003, 0.6523, 0.6671], ["O", 0.0543, 0.8663, 0.7534], ["Al", 0.3484, 0.8243, 0.6646], ["Al", 0.1947, 0.678, 0.9471], ["O", 0.3197, 0.1546, 0.6486], ["N", 0.7336, 0.1039, 0.805], ["O", 0.7909, 0.7789, 0.8448], ["Al", 0.0204, 0.3405, 0.9456], ["Al", 0.5675, 0.4447, 0.8763], ["O", 0.2826, 0.8084, 0.8599], ["O", 0.6778, 0.8465, 0.9584], ["O", 0.3213, 0.8547, 0.7021], ["O", 0.9813, 0.7243, 0.8568], ["O", 0.715, 0.4429, 0.8507], ["O", 0.7997, 0.1727, 0.6456], ["Hf", 0.9275, 0.1141, 0.786], ["O", 0.622, 0.4835, 0.9111], ["Al", 0.5756, 0.9018, 0.9367], ["Al", 0.1585, 0.1482, 0.945], ["O", 0.5623, 0.0961, 0.7435], ["Al", 0.078, 0.7157, 0.764], ["Al", 0.1898, 0.1769, 0.6687], ["O", 0.5466, 0.5768, 0.8614], ["O", 0.8514, 0.8586, 0.7068], ["N", 0.0505, 0.1367, 0.7438], ["Hf", 0.9051, 0.3884, 0.8845], ["Hf", 0.2993, 0.9195, 0.8269], ["O", 0.1395, 0.027, 0.7004], ["Al", 0.1016, 0.9392, 0.7902], ["O", 0.1721, 0.7186, 0.911], ["O", 0.8493, 0.2069, 0.7556], ["N", 0.1814, 0.1632, 0.9068], ["Al", 0.7594, 0.0437, 0.8821], ["N", 0.6307, 0.2935, 0.7876], ["Al", 0.3517, 0.006, 0.9473], ["O", 0.141, 0.2909, 0.9613], ["O", 0.6792, 0.3362, 0.9607], ["O", 0.3451, 0.0068, 0.9082], ["Al", 0.8706, 0.9632, 0.6751], ["O", 0.02, 0.0338, 0.6519], ["Hf", 0.9746, 0.3156, 0.6668], ["Hf", 0.6621, 0.7864, 0.7313], ["Al", 0.0247, 0.7171, 0.8943], ["O", 0.9348, 0.0768, 0.8728], ["O", 0.7147, 0.8895, 0.6528], ["Al", 0.8152, 0.6249, 0.8402], ["O", 0.5099, 0.5192, 0.6483], ["O", 0.4107, 0.1175, 0.6961], ["N", 0.3733, 0.3205, 0.8068], ["O", 0.9933, 0.8551, 0.9032], ["O", 0.9221, 0.5549, 0.7612], ["O", 0.7341, 0.8292, 0.9004], ["O", 0.9045, 0.5521, 0.9056], ["Al", 0.7828, 0.8054, 0.8025], ["Al", 0.653, 0.5073, 0.6633], ["O", 0.2114, 0.8406, 0.9615], ["Al", 0.4213, 0.2136, 0.7863], ["O", 0.1221, 0.7898, 0.7998], ["O", 0.2041, 0.6841, 0.7474], ["O", 0.8536, 0.2236, 0.9618], ["O", 0.0223, 0.644, 0.7041], ["Al", 0.5029, 0.4729, 0.7321], ["Al", 0.2974, 0.2447, 0.8415], ["O", 0.6373, 0.9089, 0.8576], ["N", 0.1767, 0.8255, 0.6558], ["O", 0.7087, 0.0546, 0.9178], ["Al", 0.4854, 0.1661, 0.6617], ["Hf", 0.3508, 0.5094, 0.6752], ["N", 0.0271, 0.3363, 0.9066], ["Hf", 0.6765, 0.242, 0.8317], ["O", 0.8304, 0.6436, 0.6543], ["Al", 0.2971, 0.117, 0.8882], ["O", 0.5651, 0.8606, 0.7048], ["Al", 0.4971, 0.1929, 0.7284], ["N", 0.997, 0.4962, 0.6519], ["Al", 0.0916, 0.2371, 0.887], ["Al", 0.6433, 0.7521, 0.8683], ["O", 0.9995, 0.9967, 0.9587], ["Al", 0.1395, 0.4175, 0.8295], ["Al", 0.6857, 0.1652, 0.7707], ["O", 0.4237, 0.2761, 0.8698], ["O", 0.6095, 0.7823, 0.8068], ["Al", 0.4349, 0.7108, 0.7921], ["N", 0.9677, 0.9678, 0.8081], ["O", 0.0238, 0.3781, 0.7105], ["O", 0.4601, 0.8138, 0.9091], ["O", 0.7869, 0.6398, 0.8019], ["N", 0.1686, 0.3331, 0.6534], ["O", 0.7917, 0.8995, 0.7639], ["N", 0.5041, 0.0024, 0.6535], ["Al", 0.7478, 0.4732, 0.9311], ["O", 0.6374, 0.6078, 0.7536], ["O", 0.473, 0.7367, 0.7542], ["Al", 0.6722, 0.0152, 0.6713], ["O", 0.6005, 0.3826, 0.7298], ["O", 0.4288, 0.8559, 0.8067], ["O", 0.7387, 0.3099, 0.9126], ["O", 0.5382, 0.5773, 0.7009], ["O", 0.3351, 0.4121, 0.7503], ["O", 0.3446, 0.6834, 0.9605], ["Al", 0.6048, 0.935, 0.8212], ["Al", 0.3357, 0.8417, 0.895], ["N", 0.6295, 0.338, 0.6539], ["O", 0.2918, 0.3091, 0.6977], ["Hf", 0.995, 0.9356, 0.8609], ["O", 0.3579, 0.6779, 0.6503], ["N", 0.2061, 0.0424, 0.8515], ["O", 0.3598, 0.1924, 0.7484], ["N", 0.8502, 0.1046, 0.6928], ["O", 0.0122, 0.4412, 0.8452], ["O", 0.0562, 0.5097, 0.9603], ["O", 0.7687, 0.1973, 0.8643], ["O", 0.0973, 0.3019, 0.7975], ["Hf", 0.7307, 0.4941, 0.769], ["Al", 0.1121, 0.564, 0.7175], ["O", 0.1885, 0.3186, 0.8534], ["Al", 0.0053, 0.9588, 0.729], ["Al", 0.6945, 0.1889, 0.941], ["Al", 0.9384, 0.2022, 0.7252], ["O", 0.2855, 0.5997, 0.7048], ["O", 0.2985, 0.546, 0.8054], ["Hf", 0.8406, 0.8249, 0.935], ["Al", 0.3817, 0.7675, 0.7254], ["Al", 0.238, 0.2379, 0.7334], ["O", 0.2853, 0.0438, 0.7934], ["Al", 0.2861, 0.3943, 0.7879], ["N", 0.5245, 0.0262, 0.9575], ["N", 0.818, 0.651, 0.9544], ["O", 0.3016, 0.1296, 0.9609]]}, "structure_after_r2scan": {"lattice_angstrom": [[9.567, 5.524, 0.0], [-9.567, 5.524, 0.0], [0.0, 0.0, 45.938]], "sites_fractional": [["Ga", 0.9974, 0.4997, 0.6114], ["Ga", 0.1661, 0.8355, 0.6148], ["Ga", 0.9962, 0.0022, 0.6113], ["Ga", 0.1627, 0.3329, 0.6108], ["Ga", 0.331, 0.6654, 0.6096], ["Ga", 0.3279, 0.1666, 0.608], ["Ga", 0.4954, 0.5002, 0.6068], ["Ga", 0.668, 0.8374, 0.6115], ["Ga", 0.4986, 0.0002, 0.6107], ["Ga", 0.6611, 0.3339, 0.6143], ["Ga", 0.8288, 0.6623, 0.6125], ["Ga", 0.8255, 0.1686, 0.6045], ["N", 0.1653, 0.6695, 0.5973], ["N", 0.3295, 0.9978, 0.597], ["N", 0.1607, 0.1658, 0.5963], ["N", 0.3272, 0.4991, 0.5957], ["N", 0.5005, 0.8333, 0.5971], ["N", 0.4956, 0.333, 0.5956], ["N", 0.6682, 0.6711, 0.5974], ["N", 0.8322, 0.001, 0.5958], ["N", 0.6565, 0.169, 0.5952], ["N", 0.8278, 0.4979, 0.5974], ["N", 0.9966, 0.8329, 0.5994], ["N", 0.999, 0.3348, 0.5956], ["Ga", 0.1661, 0.6674, 0.5549], ["Ga", 0.3324, 0.9985, 0.5546], ["Ga", 0.1656, 0.1667, 0.554], ["Ga", 0.3318, 0.4998, 0.5536], ["Ga", 0.5005, 0.8337, 0.5544], ["Ga", 0.5005, 0.3327, 0.5539], ["Ga", 0.6684, 0.6684, 0.5544], ["Ga", 0.8336, 0.9992, 0.5537], ["Ga", 0.6635, 0.1675, 0.5536], ["Ga", 0.8319, 0.499, 0.555], ["Ga", 0.0, 0.8328, 0.5556], ["Ga", 0.0013, 0.3351, 0.5536], ["N", 0.0, 0.5, 0.5403], ["N", 0.1667, 0.8333, 0.5403], ["N", 0.0, 0.0, 0.5403], ["N", 0.1667, 0.3333, 0.5403], ["N", 0.3333, 0.6667, 0.5403], ["N", 0.3333, 0.1667, 0.5403], ["N", 0.5, 0.5, 0.5403], ["N", 0.6667, 0.8333, 0.5403], ["N", 0.5, 0.0, 0.5403], ["N", 0.6667, 0.3333, 0.5403], ["N", 0.8333, 0.6667, 0.5403], ["N", 0.8333, 0.1667, 0.5403], ["Ga", 0.0, 0.5, 0.4977], ["Ga", 0.1667, 0.8333, 0.4977], ["Ga", 0.0, 0.0, 0.4977], ["Ga", 0.1667, 0.3333, 0.4977], ["Ga", 0.3333, 0.6667, 0.4977], ["Ga", 0.3333, 0.1667, 0.4977], ["Ga", 0.5, 0.5, 0.4977], ["Ga", 0.6667, 0.8333, 0.4977], ["Ga", 0.5, 0.0, 0.4977], ["Ga", 0.6667, 0.3333, 0.4977], ["Ga", 0.8333, 0.6667, 0.4977], ["Ga", 0.8333, 0.1667, 0.4977], ["N", 0.1667, 0.6667, 0.4838], ["N", 0.3333, 1.0, 0.4838], ["N", 0.1667, 0.1667, 0.4838], ["N", 0.3333, 0.5, 0.4838], ["N", 0.5, 0.8333, 0.4838], ["N", 0.5, 0.3333, 0.4838], ["N", 0.6667, 0.6667, 0.4838], ["N", 0.8333, 1.0, 0.4838], ["N", 0.6667, 0.1667, 0.4838], ["N", 0.8333, 0.5, 0.4838], ["N", 0.0, 0.8333, 0.4838], ["N", 1.0, 0.3333, 0.4838], ["Ga", 0.1667, 0.6667, 0.4412], ["Ga", 0.3333, 1.0, 0.4412], ["Ga", 0.1667, 0.1667, 0.4412], ["Ga", 0.3333, 0.5, 0.4412], ["Ga", 0.5, 0.8333, 0.4412], ["Ga", 0.5, 0.3333, 0.4412], ["Ga", 0.6667, 0.6667, 0.4412], ["Ga", 0.8333, 1.0, 0.4412], ["Ga", 0.6667, 0.1667, 0.4412], ["Ga", 0.8333, 0.5, 0.4412], ["Ga", 0.0, 0.8333, 0.4412], ["Ga", 1.0, 0.3333, 0.4412], ["N", 0.0, 0.5, 0.4272], ["N", 0.1667, 0.8333, 0.4272], ["N", 0.0, 0.0, 0.4272], ["N", 0.1667, 0.3333, 0.4272], ["N", 0.3333, 0.6667, 0.4272], ["N", 0.3333, 0.1667, 0.4272], ["N", 0.5, 0.5, 0.4272], ["N", 0.6667, 0.8333, 0.4272], ["N", 0.5, 0.0, 0.4272], ["N", 0.6667, 0.3333, 0.4272], ["N", 0.8333, 0.6667, 0.4272], ["N", 0.8333, 0.1667, 0.4272], ["Ga", 0.0, 0.5, 0.3846], ["Ga", 0.1667, 0.8333, 0.3846], ["Ga", 0.0, 0.0, 0.3846], ["Ga", 0.1667, 0.3333, 0.3846], ["Ga", 0.3333, 0.6667, 0.3846], ["Ga", 0.3333, 0.1667, 0.3846], ["Ga", 0.5, 0.5, 0.3846], ["Ga", 0.6667, 0.8333, 0.3846], ["Ga", 0.5, 0.0, 0.3846], ["Ga", 0.6667, 0.3333, 0.3846], ["Ga", 0.8333, 0.6667, 0.3846], ["Ga", 0.8333, 0.1667, 0.3846], ["N", 0.1667, 0.6667, 0.3707], ["N", 0.3333, 1.0, 0.3707], ["N", 0.1667, 0.1667, 0.3707], ["N", 0.3333, 0.5, 0.3707], ["N", 0.5, 0.8333, 0.3707], ["N", 0.5, 0.3333, 0.3707], ["N", 0.6667, 0.6667, 0.3707], ["N", 0.8333, 1.0, 0.3707], ["N", 0.6667, 0.1667, 0.3707], ["N", 0.8333, 0.5, 0.3707], ["N", 0.0, 0.8333, 0.3707], ["N", 1.0, 0.3333, 0.3707], ["H", 0.3333, 1.0, 0.3485], ["H", 0.1667, 0.1667, 0.3485], ["H", 0.3333, 0.5, 0.3485], ["H", 0.5, 0.8333, 0.3485], ["H", 0.6667, 0.6667, 0.3485], ["H", 0.6667, 0.1667, 0.3485], ["H", 0.8333, 0.5, 0.3485], ["H", 0.0, 0.8333, 0.3485], ["H", 1.0, 0.3333, 0.3485], ["Ga", 0.0053, 0.499, 0.0013], ["Ga", 0.1718, 0.835, 0.0021], ["Ga", 0.9984, 0.995, 0.0001], ["Ga", 0.1669, 0.3282, 0.0014], ["Ga", 0.3403, 0.6704, 0.0002], ["Ga", 0.3336, 0.1627, 0.0015], ["Ga", 0.5049, 0.5017, 0.0057], ["Ga", 0.6685, 0.8344, 0.9983], ["Ga", 0.5085, 0.0026, 0.9988], ["Ga", 0.673, 0.3339, 0.9997], ["Ga", 0.8359, 0.6594, 0.9945], ["Ga", 0.837, 0.1703, 0.0009], ["N", 0.1705, 0.6667, 0.015], ["N", 0.3405, 0.0015, 0.015], ["N", 0.1669, 0.162, 0.0146], ["N", 0.335, 0.4978, 0.0136], ["N", 0.5059, 0.8355, 0.0142], ["N", 0.5018, 0.3324, 0.0134], ["N", 0.6722, 0.6685, 0.013], ["N", 0.8352, 0.0008, 0.0134], ["N", 0.6705, 0.168, 0.0149], ["N", 0.8387, 0.5008, 0.0136], ["N", 0.9995, 0.8289, 0.0131], ["N", 0.0051, 0.3337, 0.0153], ["Ga", 0.1669, 0.6665, 0.0568], ["Ga", 0.3349, 0.9998, 0.0568], ["Ga", 0.166, 0.1654, 0.0568], ["Ga", 0.3323, 0.5, 0.0569], ["Ga", 0.5014, 0.8345, 0.0562], ["Ga", 0.5005, 0.3319, 0.0569], ["Ga", 0.6699, 0.6693, 0.0562], ["Ga", 0.8334, 0.0003, 0.056], ["Ga", 0.6668, 0.1664, 0.0565], ["Ga", 0.8344, 0.5012, 0.0558], ["Ga", 0.9991, 0.8319, 0.0557], ["Ga", 0.9999, 0.3334, 0.0571], ["N", 0.0, 0.5, 0.0705], ["N", 0.1667, 0.8333, 0.0705], ["N", 0.0, 0.0, 0.0705], ["N", 0.1667, 0.3333, 0.0705], ["N", 0.3333, 0.6667, 0.0705], ["N", 0.3333, 0.1667, 0.0705], ["N", 0.5, 0.5, 0.0705], ["N", 0.6667, 0.8333, 0.0705], ["N", 0.5, 0.0, 0.0705], ["N", 0.6667, 0.3333, 0.0705], ["N", 0.8333, 0.6667, 0.0705], ["N", 0.8333, 0.1667, 0.0705], ["Ga", 0.0, 0.5, 0.1131], ["Ga", 0.1667, 0.8333, 0.1131], ["Ga", 0.0, 0.0, 0.1131], ["Ga", 0.1667, 0.3333, 0.1131], ["Ga", 0.3333, 0.6667, 0.1131], ["Ga", 0.3333, 0.1667, 0.1131], ["Ga", 0.5, 0.5, 0.1131], ["Ga", 0.6667, 0.8333, 0.1131], ["Ga", 0.5, 0.0, 0.1131], ["Ga", 0.6667, 0.3333, 0.1131], ["Ga", 0.8333, 0.6667, 0.1131], ["Ga", 0.8333, 0.1667, 0.1131], ["N", 0.1667, 0.6667, 0.127], ["N", 0.3333, 1.0, 0.127], ["N", 0.1667, 0.1667, 0.127], ["N", 0.3333, 0.5, 0.127], ["N", 0.5, 0.8333, 0.127], ["N", 0.5, 0.3333, 0.127], ["N", 0.6667, 0.6667, 0.127], ["N", 0.8333, 1.0, 0.127], ["N", 0.6667, 0.1667, 0.127], ["N", 0.8333, 0.5, 0.127], ["N", 0.0, 0.8333, 0.127], ["N", 1.0, 0.3333, 0.127], ["Ga", 0.1667, 0.6667, 0.1696], ["Ga", 0.3333, 1.0, 0.1696], ["Ga", 0.1667, 0.1667, 0.1696], ["Ga", 0.3333, 0.5, 0.1696], ["Ga", 0.5, 0.8333, 0.1696], ["Ga", 0.5, 0.3333, 0.1696], ["Ga", 0.6667, 0.6667, 0.1696], ["Ga", 0.8333, 1.0, 0.1696], ["Ga", 0.6667, 0.1667, 0.1696], ["Ga", 0.8333, 0.5, 0.1696], ["Ga", 0.0, 0.8333, 0.1696], ["Ga", 1.0, 0.3333, 0.1696], ["N", 0.0, 0.5, 0.1835], ["N", 0.1667, 0.8333, 0.1835], ["N", 0.0, 0.0, 0.1835], ["N", 0.1667, 0.3333, 0.1835], ["N", 0.3333, 0.6667, 0.1835], ["N", 0.3333, 0.1667, 0.1835], ["N", 0.5, 0.5, 0.1835], ["N", 0.6667, 0.8333, 0.1835], ["N", 0.5, 0.0, 0.1835], ["N", 0.6667, 0.3333, 0.1835], ["N", 0.8333, 0.6667, 0.1835], ["N", 0.8333, 0.1667, 0.1835], ["Ga", 0.0, 0.5, 0.2261], ["Ga", 0.1667, 0.8333, 0.2261], ["Ga", 0.0, 0.0, 0.2261], ["Ga", 0.1667, 0.3333, 0.2261], ["Ga", 0.3333, 0.6667, 0.2261], ["Ga", 0.3333, 0.1667, 0.2261], ["Ga", 0.5, 0.5, 0.2261], ["Ga", 0.6667, 0.8333, 0.2261], ["Ga", 0.5, 0.0, 0.2261], ["Ga", 0.6667, 0.3333, 0.2261], ["Ga", 0.8333, 0.6667, 0.2261], ["Ga", 0.8333, 0.1667, 0.2261], ["N", 0.1667, 0.6667, 0.2401], ["N", 0.3333, 1.0, 0.2401], ["N", 0.1667, 0.1667, 0.2401], ["N", 0.3333, 0.5, 0.2401], ["N", 0.5, 0.8333, 0.2401], ["N", 0.5, 0.3333, 0.2401], ["N", 0.6667, 0.6667, 0.2401], ["N", 0.8333, 1.0, 0.2401], ["N", 0.6667, 0.1667, 0.2401], ["N", 0.8333, 0.5, 0.2401], ["N", 0.0, 0.8333, 0.2401], ["N", 1.0, 0.3333, 0.2401], ["H", 0.3333, 1.0, 0.2623], ["H", 0.1667, 0.1667, 0.2623], ["H", 0.3333, 0.5, 0.2623], ["H", 0.5, 0.8333, 0.2623], ["H", 0.6667, 0.6667, 0.2623], ["H", 0.6667, 0.1667, 0.2623], ["H", 0.8333, 0.5, 0.2623], ["H", 0.0, 0.8333, 0.2623], ["H", 1.0, 0.3333, 0.2623], ["O", 0.4712, 0.052, 0.8398], ["Al", 0.2254, 0.9304, 0.6914], ["Al", 0.9894, 0.6427, 0.6675], ["O", 0.0303, 0.8452, 0.7542], ["Al", 0.3452, 0.8151, 0.6662], ["Al", 0.1904, 0.6713, 0.9493], ["O", 0.3068, 0.1453, 0.6487], ["N", 0.7091, 0.0841, 0.8068], ["O", 0.7666, 0.7654, 0.8454], ["Al", 0.016, 0.3349, 0.9455], ["Al", 0.5494, 0.4287, 0.8778], ["O", 0.215, 0.7921, 0.8659], ["O", 0.6763, 0.8429, 0.9582], ["O", 0.3075, 0.8348, 0.7035], ["O", 0.9563, 0.7134, 0.8545], ["O", 0.6909, 0.4272, 0.8513], ["O", 0.7999, 0.1783, 0.6435], ["Hf", 0.9022, 0.0947, 0.7871], ["O", 0.6079, 0.4625, 0.9124], ["Al", 0.5696, 0.8929, 0.9363], ["Al", 0.1553, 0.1448, 0.9455], ["O", 0.5302, 0.0633, 0.7468], ["Al", 0.0528, 0.6932, 0.7649], ["Al", 0.174, 0.162, 0.6686], ["O", 0.5286, 0.563, 0.864], ["O", 0.8289, 0.8462, 0.7082], ["N", 0.025, 0.1166, 0.7432], ["Hf", 0.8999, 0.3826, 0.884], ["Hf", 0.2685, 0.8974, 0.8289], ["O", 0.1212, 0.0045, 0.701], ["Al", 0.0777, 0.9183, 0.7908], ["O", 0.1643, 0.7033, 0.914], ["O", 0.8211, 0.1833, 0.7561], ["N", 0.1739, 0.1582, 0.9076], ["Al", 0.75, 0.0403, 0.8819], ["N", 0.6037, 0.2683, 0.7899], ["Al", 0.3475, 0.0021, 0.9477], ["O", 0.1372, 0.2869, 0.9617], ["O", 0.679, 0.3311, 0.9608], ["O", 0.3348, 0.9982, 0.9089], ["Al", 0.8494, 0.9496, 0.6763], ["O", 0.0028, 0.0241, 0.653], ["Hf", 0.9686, 0.3116, 0.6672], ["Hf", 0.6407, 0.7664, 0.735], ["Al", 0.0371, 0.7128, 0.8894], ["O", 0.922, 0.0662, 0.8737], ["O", 0.703, 0.8888, 0.6516], ["Al", 0.7867, 0.6091, 0.8409], ["O", 0.4967, 0.5156, 0.6464], ["O", 0.3934, 0.0977, 0.6965], ["N", 0.3529, 0.3012, 0.8065], ["O", 0.9947, 0.8444, 0.9022], ["O", 0.8945, 0.5338, 0.7626], ["O", 0.7275, 0.8107, 0.9015], ["O", 0.9016, 0.5507, 0.9022], ["Al", 0.7584, 0.791, 0.8046], ["Al", 0.6287, 0.4973, 0.666], ["O", 0.2105, 0.8374, 0.9627], ["Al", 0.3961, 0.1902, 0.7866], ["O", 0.0981, 0.7686, 0.8004], ["O", 0.1781, 0.6595, 0.7482], ["O", 0.8503, 0.2158, 0.9618], ["O", 0.005, 0.6306, 0.7044], ["Al", 0.4839, 0.4416, 0.7316], ["Al", 0.2801, 0.2292, 0.8416], ["O", 0.6239, 0.8981, 0.8598], ["N", 0.1696, 0.815, 0.6565], ["O", 0.7017, 0.0469, 0.9178], ["Al", 0.4704, 0.157, 0.6626], ["Hf", 0.3392, 0.4953, 0.6749], ["N", 0.0203, 0.33, 0.9066], ["Hf", 0.6456, 0.2207, 0.8339], ["O", 0.8156, 0.6326, 0.6548], ["Al", 0.2796, 0.1025, 0.8885], ["O", 0.5264, 0.8004, 0.707], ["Al", 0.4707, 0.1616, 0.7302], ["N", 0.9903, 0.4898, 0.652], ["Al", 0.0812, 0.2266, 0.8875], ["Al", 0.626, 0.7392, 0.8704], ["O", 0.9983, 0.9915, 0.9592], ["Al", 0.1234, 0.3997, 0.8293], ["Al", 0.6598, 0.1422, 0.7727], ["O", 0.4097, 0.2592, 0.8693], ["O", 0.5858, 0.7672, 0.8092], ["Al", 0.4122, 0.6898, 0.7953], ["N", 0.9468, 0.9501, 0.8089], ["O", 0.9979, 0.3605, 0.7111], ["O", 0.4529, 0.809, 0.908], ["O", 0.7555, 0.6214, 0.8025], ["N", 0.1602, 0.3255, 0.6529], ["O", 0.766, 0.8843, 0.7667], ["N", 0.4972, 0.9975, 0.6534], ["Al", 0.7463, 0.4667, 0.9303], ["O", 0.6135, 0.5832, 0.7523], ["O", 0.4473, 0.7134, 0.7576], ["Al", 0.6772, 0.0318, 0.6654], ["O", 0.5778, 0.3496, 0.7332], ["O", 0.3949, 0.8233, 0.8125], ["O", 0.7387, 0.3058, 0.9132], ["O", 0.5279, 0.5233, 0.6973], ["O", 0.3172, 0.3898, 0.7498], ["O", 0.3443, 0.6813, 0.9612], ["Al", 0.5771, 0.919, 0.8242], ["Al", 0.3196, 0.8309, 0.8969], ["N", 0.614, 0.3301, 0.6546], ["O", 0.2674, 0.2867, 0.6978], ["Hf", 0.9747, 0.9189, 0.8608], ["O", 0.3475, 0.6674, 0.6508], ["N", 0.1881, 0.0302, 0.8519], ["O", 0.33, 0.1625, 0.7487], ["N", 0.8273, 0.0939, 0.6921], ["O", 0.0042, 0.4347, 0.8449], ["O", 0.0526, 0.5024, 0.9614], ["O", 0.7577, 0.1908, 0.8643], ["O", 0.0759, 0.282, 0.7975], ["Hf", 0.7038, 0.4703, 0.7713], ["Al", 0.0904, 0.5457, 0.7178], ["O", 0.1729, 0.3032, 0.8534], ["Al", 0.9871, 0.94, 0.7292], ["Al", 0.6914, 0.1825, 0.9412], ["Al", 0.9122, 0.1835, 0.7256], ["O", 0.2608, 0.5711, 0.7055], ["O", 0.2776, 0.5226, 0.8062], ["Hf", 0.8462, 0.8186, 0.9343], ["Al", 0.3588, 0.7369, 0.7271], ["Al", 0.2136, 0.2153, 0.7334], ["O", 0.2637, 0.02, 0.7951], ["Al", 0.2649, 0.3737, 0.7874], ["N", 0.5206, 0.0205, 0.9575], ["N", 0.818, 0.6443, 0.9541], ["O", 0.2983, 0.1258, 0.9614]]}, "definitions": "The barrier for holes is the channel's valence edge less the insulator's, and that for electrons is the insulator's conduction edge less the channel's. By our own rule, the glass's valence edge passes over one filled level for every 20 anions, which in oxides usually puts it 0.2 to 0.7 eV under the highest, and with nitrogen can put it further. Its conduction edge passes over up to as many empty levels that are spread over fewer than ten atoms.", "run_times": ["r²SCAN and HSE06 on the channel's crystal (4 atoms): 11 s on 16 vCPUs (Intel Xeon).", "melt, quench and vibrations of the glass with PET-MAD, 6 runs (123 atoms): 2,396 to 3,025 s each on 4 vCPUs (AMD EPYC).", "r²SCAN relaxation of the glass in the DFT code, 6 runs (123 atoms): 190 to 722 s each on 16 vCPUs (Intel Xeon).", "levels of the glass in the DFT code, once with HSE06 and twice with dielectric-dependent PBE0, 6 runs (123 atoms): 408 to 781 s each on 16 vCPUs (Intel Xeon).", "melt and quench of the insulator on the channel with PET-MAD, 10 runs (299 atoms): 729 to 2,832 s each on 16 vCPUs (AMD EPYC, Intel Xeon).", "r²SCAN relaxation of the stack in the DFT code, 10 runs (389 atoms): 439 to 1,139 s each on 16 vCPUs (AMD EPYC, Intel Xeon)."]}